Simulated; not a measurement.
{"formula": "LuFe2O4", "space_group": "C2/m", "property": "relaxed structure and formation energy", "method": {"name": "r²SCAN+U (U = 2.5 eV on Fe)", "program": "dft", "known_error": "On oxides and halides with a U in our tests, it missed measured formation enthalpies by 0.03 eV per atom and volumes by 1% on average. Its competing phases and elements may have used any of our builds. Put on one zero, their energies agreed within 0.13 meV per atom in nine of ten, but about one magnetic run in fifty ended in another state."}, "notes": ["A learned potential took the relaxation's first steps, and DFT finished it. No distortion of lower symmetry was looked for, except any that an order of spins or orbitals brings, so the crystal may be unstable against one.", "The hull is built from a list of measured and predicted phases of these elements, in the same method. Most of those were relaxed by a learned potential and then loosely by DFT, which in a few left the potential's cell as it was.", "The energies of the metals with a U, and of O₂, F₂ and Cl₂, each have a shift that is fitted to measured formation enthalpies.", "The states at the Fermi level are averaged over about 0.1 eV.", "A label such as O1 counts that element's sites, in the structure's order.", "The formation energy is relative to hcp Lu (ferromagnetic in r²SCAN, unlike the real metal; the moments lower that metal by about 25 meV per Lu atom), Fe's fitted energy and O₂'s fitted energy.", "r²SCAN+U can choose the wrong magnetic order, or give one to a crystal that really has none.", "With a U, an order of the d orbitals can distort a crystal far more than it really does."], "caution": "Some of these results are doubtful; see the notes after them.", "structure": {"cell": {"a": 5.972, "b": 3.451, "c": 8.577, "beta": 103}, "sites": [["Lu", "2a", 0, 0, 0], ["Fe", "4i", 0.2152, 0, 0.6418], ["O", "4i", 0.1294, 0, 0.3851], ["O", "4i", 0.2938, 0, 0.877]], "relaxed_in": "r²SCAN+U (U = 2.5 eV on Fe)", "before_relaxation": {"source": "a calculated one from the Materials Project", "space_group": "R-3m", "cell": {"a": 3.471, "c": 25.368}, "sites": [["Lu", "3a", 0, 0, 0], ["Fe", "6c", 0, 0, 0.2143], ["O", "6c", 0, 0, 0.1284], ["O", "6c", 0, 0, 0.293]]}}, "values": {"formation_energy_eV_per_atom": -2.39, "energy_above_hull_meV_per_atom": 52, "band_gap_eV": 0.0, "states_at_fermi_level_per_eV_per_atom": 0.15, "unenhanced_sommerfeld_coefficient_mJ_per_K2_per_mol_of_atoms": 0.34, "density_g_per_cm3": 6.76, "volume_Å3_per_atom": 12.3, "magnetic_order": "antiferromagnetic", "kind_of_order_is_decided_in_this_method": true, "net_moment_μB_per_formula_unit": 0.0, "dimensions_of_bonding": 3, "is_polar": false, "nearest_neighbours_Å": {"Fe–O": 1.97, "Lu–O": 2.24}, "neighbours": {"Lu": "6 O at 2.24 Å [LuO₆ octahedron, angles 79 to 101°]", "Fe": "5 O at 1.97 to 2.15 Å [FeO₅ trigonal bipyramid]", "O1": "4 Fe (2 at 2.00, 1 at 2.02 and 1 at 2.15 Å)", "O2": "1 Fe at 1.97 Å and 3 Lu at 2.24 Å"}, "shortest_distances_of_other_pairs_Å": {"Fe–Fe": 3.09, "Lu–Lu": 3.45, "Lu–Fe": 3.59}, "lowest_mixture_of_other_formulas": [{"formula": "Fe3O4", "space_group": "Imma", "share_of_atoms": 0.625, "formation_energy_eV_per_atom": -1.65, "structure_is_from": "the Materials Project"}, {"formula": "Lu2O3", "space_group": "Ia-3", "share_of_atoms": 0.357, "formation_energy_eV_per_atom": -3.949, "structure_is_from": "the Materials Project"}, {"formula": "Fe", "share_of_atoms": 0.018}], "energy_above_that_mixture_meV_per_atom": 52}, "measured": ["The measured optical gap is about 0.5 eV, the onset of charge transfer from Fe²⁺ to Fe³⁺, at an unstated temperature, from optical transmittance, on a single crystal, taken here to be of the form with space group R-3m (Xu et al., arXiv:0809.4483, 2008).", "The measured net moment is 2.9 μB per formula unit, a saturated moment, from the magnetisation (quoted by Gaw et al., arXiv:1406.7418, 2014).", "The measured Curie temperature is about 240 K, perhaps with a slight excess of oxygen, from the magnetic susceptibility, on a single crystal (Gaw et al., arXiv:1406.7418, 2014).", "The measured static permittivity is about 20, in the charge-ordered phase, at a low temperature, by broadband dielectric spectroscopy, on a polycrystal (Ruff et al., arXiv:1204.1244, 2012).", "A measured moment includes the orbital part, which a calculation without spin–orbit coupling leaves out.", "Measured on LuFe2O4 (R-3m): net moment 0.414 μB/atom (a saturated moment, from the magnetisation).", "Measured on LuFe2O4 (charge-ordered layered rhombohedral-derived, R-3m): saturation moment per atom 0.4143 μB (magnetisation).", "Measured on LuFe2O4 (R-3m): volume 12.34 Å³/atom (diffraction)."], "notes_on_the_results": {"notes": ["The crystal's structure is within 0.1 Å of space group R-3m.", "The crystal's relaxation began in space group R-3m with 7 atoms in the primitive cell, and didn't keep that symmetry.", "Through its 6 O, Lu shares edges with 6 Lu, and corners with 6 Fe. Through its 5 O, Fe shares edges with 3 Fe, and corners with 3 Lu and 6 Fe (Fe–O–Fe 118 to 120°).", "Another structure of this formula, one from the Materials Project in space group P-1, lies 31 meV per atom below the crystal. That structure has a formation energy of −2.421 eV per atom and 12.3 Å³ per atom, and is listed with 42 atoms in its primitive cell. On its own mesh of k-points, that structure's gap is 1.2 eV in r²SCAN+U (a full calculation may find another magnetic order, and a gap that differs by about 1 eV).", "The relaxed crystal is itself among the listed phases.", "The lowest calculated mixture of competing phases rests on the fitted energy of Fe, with which that metal's compounds are usually off by 0.1 eV for each of its atoms, and seldom by over 0.3. Alloys and other metal-rich compounds of Fe are left out in r²SCAN+U, and one of them might lower the mixture.", "Occupations of the d shells' natural orbitals, out of 1 for each spin, with U = 2.5 eV on Fe: Fe, majority 1.00 × 2, 0.99 × 3 and minority 0.61, 0.20, 0.10, 0.06 × 2.", "The electrons with a U may settle in several states, and this is the lowest that a search found in this cell. The orbitals with a U have less symmetry than the starting structure, and the atoms were free to follow.", "Its electrons could fill whole bands, but these overlap the next by at least 1.19 eV.", "The crystal comes out as a metal with its U, which suits insulators: a U favours moments, and an order of charges or orbitals that would open a gap can be missed."]}, "run_times": {"relaxation_and_ground_state": ["r²SCAN+U single point, 2 runs (7 atoms, spin-polarised): 12 s (121 k-points) and 30 s (120 k-points) on 4 vCPUs.", "r²SCAN+U single point (14 atoms, 150 k-points, spin-polarised, light settings): 4.0 min on 16 vCPUs (AMD EPYC).", "r²SCAN+U single point (14 atoms, 576 k-points, spin-polarised): 11 min on 32 vCPUs (Intel Xeon).", "r²SCAN+U search for the lowest filling of the orbitals, 3 runs (spin-polarised, light settings): from 39 s (14 atoms, 20 k-points) to 89 s (7 atoms, 49 k-points) on 4 vCPUs, summing to 3.6 min.", "r²SCAN+U single point, 3 runs (7 atoms, spin-polarised): from 8 s (128 k-points) to 24 s (120 k-points) on 4 vCPUs (AMD EPYC), summing to 42 s.", "r²SCAN+U relaxation, 4 runs (7 atoms, spin-polarised): from 13 s (578 k-points, 6 steps) to 68 s (484 k-points, 7 steps) on 16 vCPUs, summing to 2.2 min.", "r²SCAN+U single point, 8 runs (light settings): from 10 s (7 atoms, 300 k-points) to 23 s (7 atoms, 300 k-points, spin-polarised) on 4 vCPUs (AMD EPYC), summing to 2.2 min.", "r²SCAN+U single point, 9 runs (spin-polarised): from 9 s (14 atoms, 168 k-points, light settings) to 40 s (28 atoms, 96 k-points, light settings) on 16 vCPUs (AMD EPYC), summing to 2.5 min.", "r²SCAN+U relaxation, 4 runs (14 atoms, spin-polarised): from 23 s (240 k-points, 6 steps) to 89 s (576 k-points, 6 steps) on 16 vCPUs (AMD EPYC), summing to 3.4 min.", "r²SCAN+U relaxation (14 atoms, 240 k-points, spin-polarised, 10 steps): 7.7 min on 16 vCPUs (AMD EPYC).", "r²SCAN+U single point with band energies (14 atoms, 576 k-points, bands at 644 k-points, spin-polarised): 79 s on 16 vCPUs (AMD EPYC).", "Together these used 12 vCPU-hours."]}}